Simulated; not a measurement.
{"formula": "V2MnPd6", "space_group": "C2/m", "property": "electric field gradients and quadrupole couplings", "method": {"name": "r²SCAN", "program": "our DFT code", "known_error": "In our tests on 74 crystals, none a known magnet or with a U, 83 quadrupole couplings lay typically 10% from the measured ones, but small ones can be far off, and in four salts with nearly degenerate d orbitals Fe's Mössbauer splittings were mostly 1.6 to 3 times too large."}, "notes": ["The gradients are for atoms at rest. Vzz is the tensor's principal value of largest size. A coupling is the size of eQVzz/h, for the isotope's tabulated quadrupole moment Q (Stone, IAEA, INDC(NDS)-0833, 2021). A site's number counts its element's sites in the structure's order.", "The gradients are those of the magnetic state, whose order, uneven filling of the orbitals or slight distortion can give a site a gradient or an asymmetry that the structure's symmetry forbids. Where it makes a site's atoms differ, the largest is given. An NQR line leaves out the hyperfine field of that order, which would split it.", "The remaining notes are on the crystal's structure and ground state.", "r²SCAN can give a metal moments that are too large, or that the real one lacks, and can choose the wrong order."], "caution": "Some of these results are doubtful; see the notes after them.", "structure": {"cell": {"a": 8.623, "b": 3.932, "c": 8.177, "beta": 107.29}, "sites": [["V", "4i", 0.3252, 0, 0.7698], ["Mn", "2a", 0, 0, 0], ["Pd", "4i", 0.0013, 0, 0.3241], ["Pd", "4i", 0.3345, 0, 0.446], ["Pd", "4i", 0.3363, 0, 0.1043]], "relaxed_in": "r²SCAN", "starting_structure": "a calculated one from the Alexandria database"}, "values": {"sites": {"V": {"Vzz_1e21_V_per_m2": -0.95, "asymmetry": 0.23, "Vzz_axis": "towards a neighbouring Pd", "isotope": "51V", "quadrupole_coupling_size_MHz": 1.19, "highest_NQR_line_MHz": 0.253}, "Mn": {"Vzz_1e21_V_per_m2": -2.27, "asymmetry": 0.11, "isotope": "55Mn", "quadrupole_coupling_size_MHz": 18.1, "highest_NQR_line_MHz": 5.41}, "Pd1": {"Vzz_1e21_V_per_m2": 3.96, "asymmetry": 0.59, "isotope": "105Pd", "quadrupole_coupling_size_MHz": 63.2, "highest_NQR_line_MHz": 17.9}, "Pd2": {"Vzz_1e21_V_per_m2": 5.21, "asymmetry": 0.78, "isotope": "105Pd", "quadrupole_coupling_size_MHz": 83.2, "highest_NQR_line_MHz": 22.8}, "Pd3": {"Vzz_1e21_V_per_m2": 6.02, "asymmetry": 0.17, "isotope": "105Pd", "quadrupole_coupling_size_MHz": 96.1, "highest_NQR_line_MHz": 28.7}}}, "ground_state": {"method": "r²SCAN", "program": "our DFT code", "energy_above_hull_meV_per_atom": 68, "magnetic_order": "ferrimagnetic"}, "notes_on_the_results": {"notes": ["By Löwdin's projections, V's d orbitals hold 3.72 electrons, and dxy + dx²−y² − (dxz + dyz)/2 − dz² is −0.03, with z along the axis of Vzz. These counts move charge from anions to cations, so they compare only between sites with like neighbours, and to about 0.03 electron. A positive imbalance makes Vzz more positive, but uneven p orbitals, which aren't counted, often outweigh it.", "The gradient at Pd1, Pd2 and Pd3 is what is left of large parts that cancel. In our repeats of gradients over 0.3 × 10²¹ V/m² that passed our other checks, our DFT code's and VASP's sizes differed by over a quarter at 3 of 36 sites of Pd and 12 of 55 of Pt.", "At Mn, Pd1, Pd2 and Pd3, a coarser mesh of k-points may change the gradient by up to a quarter, or by 0.04 × 10²¹ V/m² where it is small."]}, "run_times": {"this_property": ["Our DFT code, r²SCAN single point with electric field gradients, 2 runs (9 atoms, spin-polarised): 2.1 min (1,512 k-points) and 3.5 min (3,456 k-points) on 16 vCPUs (AMD EPYC).", "Our DFT code, r²SCAN single point (9 atoms, 675 k-points, spin-polarised): 85 s on 16 vCPUs (AMD EPYC).", "Together these used 1.9 vCPU-hours."]}}